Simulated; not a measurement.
{"formula": "Y12MgNi6", "space_group": "Im-3", "property": "relaxed structure and formation energy", "method": {"name": "r²SCAN", "program": "dft", "known_error": "On alloys and other crystals with few anions or none in our tests, it missed measured formation enthalpies by 0.05 eV per atom and volumes by 1.5% on average. Its competing phases and elements may have used any of our builds. Put on one zero, their energies agreed within 0.13 meV per atom in nine of ten, but about one magnetic run in fifty ended in another state."}, "notes": ["A learned potential took the relaxation's first steps, and DFT finished it. No distortion of lower symmetry was looked for, except any that an order of spins or orbitals brings, so the crystal may be unstable against one.", "The hull is built from a list of measured and predicted phases of these elements, in the same method. Most of those were relaxed by a learned potential and then loosely by DFT, which in a few left the potential's cell as it was.", "In our tests the cohesive energies of 22 transition metals missed by 0.4 eV per atom on average, and a compound carries its elements' errors in proportion.", "The states at the Fermi level are averaged over about 0.1 eV.", "The formation energy is relative to hcp Y (ferromagnetic in r²SCAN, unlike the real metal; the moments lower that metal by about 40 meV per Y atom), hcp Mg and ferromagnetic fcc Ni.", "Our list of phases has no other structure of this formula, so none was compared."], "caution": "Some of these results are doubtful; see the notes after them.", "structure": {"cell": {"a": 9.781}, "sites": [["Y", "24g", 0, 0.1881, 0.3058], ["Mg", "2a", 0, 0, 0], ["Ni", "12e", 0.1198, 0, 0.5]], "relaxed_in": "r²SCAN", "before_relaxation": {"source": "a calculated one from the Alexandria database", "space_group": "Im-3", "cell": {"a": 9.792}, "sites": [["Y", "24g", 0, 0.1874, 0.3046], ["Mg", "2a", 0, 0, 0], ["Ni", "12e", 0.1216, 0, 0.5]]}}, "values": {"formation_energy_eV_per_atom": -0.253, "energy_above_hull_meV_per_atom": 6, "cohesive_energy_eV_per_atom": 4.41, "band_gap_eV": 0.0, "states_at_fermi_level_per_eV_per_atom": 1.2, "unenhanced_sommerfeld_coefficient_mJ_per_K2_per_mol_of_atoms": 2.82, "density_g_per_cm3": 5.12, "volume_Å3_per_atom": 24.62, "magnetic_order": "ferromagnetic", "kind_of_order_is_decided_in_this_method": false, "net_moment_μB_per_formula_unit": 1.75, "dimensions_of_bonding": 3, "is_polar": false, "nearest_neighbours_Å": {"Ni–Ni": 2.34, "Y–Ni": 2.67, "Y–Mg": 3.51}, "neighbours": {"Y": "3 Ni (1 at 2.67 and 2 at 2.89 Å), 1 Mg at 3.51 Å and 10 Y at 3.59 to 3.80 Å [1 more Ni at 3.55 Å]", "Mg": "12 Y at 3.51 Å [icosahedron]", "Ni": "1 Ni at 2.34 Å and 6 Y (2 at 2.67 and 4 at 2.89 Å)"}, "lowest_mixture_of_other_formulas": [{"formula": "YNi", "space_group": "Pnma", "share_of_atoms": 0.368, "formation_energy_eV_per_atom": -0.374, "structure_is_from": "the Materials Project"}, {"formula": "Y3Ni", "space_group": "Pnma", "share_of_atoms": 0.316, "formation_energy_eV_per_atom": -0.206, "structure_is_from": "the Materials Project"}, {"formula": "Y4MgNi", "space_group": "F-43m", "share_of_atoms": 0.316, "formation_energy_eV_per_atom": -0.179, "structure_is_from": "the Materials Project"}], "energy_above_that_mixture_meV_per_atom": 6}, "notes_on_the_results": {"notes": ["The relaxed crystal is itself among the listed phases, one from Alexandria.", "The magnetic order is undecided, since the lowest states are too close to rank with confidence. DFT often gives a metal weak moments that the real one lacks, so this one's may not be real."]}, "run_times": {"relaxation_and_ground_state": ["The learned potential PET-OMat, first guess at the structure, which DFT may not use (19 atoms): 6 s on 4 vCPUs (AMD EPYC).", "r²SCAN single point, 7 runs: from 13 s (19 atoms, 5×5×5 k-mesh, light settings) to 3.2 min (19 atoms, 6×6×6 k-mesh, spin-polarised) on 4 vCPUs, summing to 9.8 min.", "r²SCAN single point, 5 runs: from 11 s (19 atoms, 6×6×6 k-mesh) to 22 s (38 atoms, 54 k-points, spin-polarised, light settings) on 16 vCPUs (AMD EPYC), summing to 81 s.", "r²SCAN relaxation (19 atoms, 5×5×5 k-mesh, spin-polarised, 5 steps): 25 s on 16 vCPUs (AMD EPYC).", "r²SCAN single point with band energies (19 atoms, 6×6×6 k-mesh, bands at 35 k-points, spin-polarised): 52 s on 16 vCPUs (AMD EPYC).", "Together these used 82 vCPU-minutes."]}}